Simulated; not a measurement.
{"formula": "Rb3AgMg2Cl9", "space_group": "P-3m1", "property": "relaxed structure and formation energy", "method": {"name": "r²SCAN+rVV10", "program": "dft"}, "notes": ["A learned potential took the relaxation's first steps, and DFT finished it. No distortion of lower symmetry was looked for, except any that an order of spins or orbitals brings, so the crystal may be unstable against one.", "The hull is built from a list of measured and predicted phases of these elements, in the same method. Most of those were relaxed by a learned potential and then loosely by DFT, which in a few left the potential's cell as it was.", "In our tests the cohesive energies of 22 transition metals missed by 0.4 eV per atom on average, and a compound carries its elements' errors in proportion.", "The states at the Fermi level are averaged over about 0.1 eV.", "A label such as Rb1 counts that element's sites, in the structure's order.", "The formation energy is relative to bcc Rb, fcc Ag, hcp Mg and Cl₂ molecules.", "Our list of phases has no other structure of this formula, so none was compared.", "Without a U, r²SCAN+rVV10 can turn an insulating oxide or halide with moments into a metal.", "r²SCAN+rVV10 can give a metal moments that are too large, or that the real one lacks, and can choose the wrong order."], "caution": "Some of these results are doubtful; see the notes after them.", "structure": {"cell": {"a": 7.081, "c": 8.729}, "sites": [["Rb", "1a", 0, 0, 0], ["Rb", "2d", "1/3", "2/3", 0.3377], ["Ag", "1b", 0, 0, 0.5], ["Mg", "2d", "1/3", "2/3", 0.8404], ["Cl", "3e", 0.5, 0, 0], ["Cl", "6i", 0.1709, 0.8291, 0.6694]], "relaxed_in": "r²SCAN+rVV10", "before_relaxation": {"source": "a calculated one from the Alexandria database", "space_group": "P-3m1", "cell": {"a": 7.213, "c": 8.918}, "sites": [["Rb", "1a", 0, 0, 0], ["Rb", "2d", "1/3", "2/3", 0.3388], ["Ag", "1b", 0, 0, 0.5], ["Mg", "2d", "1/3", "2/3", 0.8412], ["Cl", "3e", 0.5, 0, 0], ["Cl", "6i", 0.1718, 0.8282, 0.6697]]}}, "values": {"formation_energy_eV_per_atom": -1.945, "energy_above_hull_meV_per_atom": 48, "cohesive_energy_eV_per_atom": 3.35, "band_gap_eV": 0.0, "states_at_fermi_level_per_eV_per_atom": 0.16, "unenhanced_sommerfeld_coefficient_mJ_per_K2_per_mol_of_atoms": 0.39, "density_g_per_cm3": 3.21, "volume_Å3_per_atom": 25.27, "magnetic_order": "ferromagnetic", "kind_of_order_is_decided_in_this_method": false, "net_moment_μB_per_formula_unit": 1.0, "dimensions_of_bonding": 3, "is_polar": false, "nearest_neighbours_Å": {"Mg–Cl": 2.47, "Ag–Cl": 2.57, "Rb–Cl": 3.51}, "neighbours": {"Rb1": "12 Cl (6 at 3.54 and 6 at 3.57 Å) [RbCl₁₂ cuboctahedron]", "Rb2": "12 Cl (3 at 3.51, 6 at 3.54 and 3 at 3.59 Å) [RbCl₁₂ cuboctahedron]", "Ag": "6 Cl at 2.57 Å [AgCl₆ octahedron]", "Mg": "6 Cl (3 at 2.47 and 3 at 2.49 Å) [MgCl₆ octahedron]", "Cl1": "2 Mg at 2.47 Å (180° apart) and 4 Rb (2 at 3.54 and 2 at 3.59 Å)", "Cl2": "1 Mg at 2.49 Å, 1 Ag at 2.57 Å and 4 Rb (1 at 3.51, 2 at 3.54 and 1 at 3.57 Å)"}, "lowest_mixture_of_other_formulas": [{"formula": "RbMgCl3", "space_group": "P6_3/mmc", "share_of_atoms": 0.667, "formation_energy_eV_per_atom": -2.307, "structure_is_from": "the Materials Project"}, {"formula": "RbAgCl3", "space_group": "Pm-3m", "share_of_atoms": 0.333, "formation_energy_eV_per_atom": -1.366, "structure_is_from": "the Materials Project"}], "energy_above_that_mixture_meV_per_atom": 48}, "notes_on_the_results": {"notes": ["Through its 6 Cl, Ag shares corners with 6 Mg. Through its 6 Cl, Mg shares corners with 3 Ag and 3 Mg (Mg–Cl–Mg 180°). That count leaves out Rb.", "The magnetic order is undecided, since the lowest states are too close to rank with confidence.", "The Ag ions lie on a symmetry axis and, by a rough count from the net moment, may have their d level partly filled. Uniform strains that split it led to no clearly lower state, but no run started from a Jahn–Teller distortion that alternates from ion to ion. So r²SCAN+rVV10 could have missed a gap that needs such a distortion, or an order of the orbitals or charges.", "Its Fermi level lies about 0.2 eV below a gap of about 4.1 eV, with 1 hole between them for every 15 atoms."], "on_the_method": {"known_error": "On compounds with a large volume per atom in our tests, it missed measured formation enthalpies by 0.06 eV per atom and volumes by 1.7% on average. Its competing phases and elements may have used any of our builds. Put on one zero, their energies agreed within 0.13 meV per atom in nine of ten, but about one magnetic run in fifty ended in another state."}}, "run_times": {"relaxation_and_ground_state": ["The learned potential PET-MAD, first guess at the structure, which DFT may not use (15 atoms): 12 s on 4 vCPUs (AMD EPYC).", "r²SCAN+rVV10 single point, 3 runs (15 atoms): from 10 s (100 k-points, light settings) to 20 s (36 k-points, spin-polarised) on 4 vCPUs (Intel Xeon), summing to 46 s.", "r²SCAN+rVV10 single point, 11 runs (spin-polarised): from 6 s (30 atoms, 50 k-points, light settings) to 93 s (60 atoms, 48 k-points, light settings) on 16 vCPUs, summing to 4.0 min.", "r²SCAN+rVV10 relaxation (15 atoms, 135 k-points, spin-polarised, 4 steps): 9 s on 16 vCPUs (AMD EPYC).", "r²SCAN+rVV10 single point with band energies, 2 runs (15 atoms, 288 k-points, spin-polarised): 19 s (bands at 8 k-points) and 35 s (bands at 104 k-points) on 16 vCPUs (Intel Xeon).", "Together these used 85 vCPU-minutes."]}}